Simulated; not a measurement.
{"formula": "NpO2(IO3)2", "space_group": "P2_1/c", "property": "magnetic ground state among collinear orders", "method": {"name": "r²SCAN+rVV10", "program": "dft", "known_error": "On compounds of Ce, Yb and the actinides in our tests, it told rightly whether a magnet has a net moment or is an antiferromagnet in 29 of 41, and gave moments to 30 of 43 that have no magnetic order."}, "notes": ["The moments are spins alone, and a site's is that within a sphere whose radius is about 0.4 of its atom's shortest bond.", "A label such as O2 counts that element's sites, in the structure's order.", "The values with spin–orbit coupling rest on a further run, with no atom moved and the spins started along c. All the others leave it out. A small change in an actinide's spin doesn't show that the coupling matters little.", "A partly filled 5f shell has several states in r²SCAN, and a calculation can end in one that is up to 0.1 eV per atom above the lowest, with another gap and another ranking of the magnetic orders.", "The moments on neptunium are the spins alone, without the orbital moment, which opposes the spin and is usually as large or larger. The real moments on neptunium, and their order, may be quite different, or they may vanish.", "r²SCAN puts the filled 5f levels of neptunium too high and the empty ones too low, so the real gap may be much wider than r²SCAN's, as it was by 1.5 to 2 eV in our tests of three dioxides.", "The ground state's two gaps alone don't show whether spin–orbit coupling has inverted the bands.", "With spin–orbit coupling a gap in r²SCAN+rVV10 is usually too narrow, unless the bands are inverted, so it needn't be nearer the real one than the gap without."], "caution": "Some of these results are doubtful; see the notes after them.", "values": {"magnetic_order": "ferromagnetic", "kind_of_order_is_decided_in_this_method": false, "net_moment_μB_per_formula_unit": 1.0, "magnetisation_T": 0.068, "site_moments_μB": {"Np": 0.79, "O2": -0.04}, "with_spin_orbit": {"sizes_of_spin_moments_μB": {"Np": 0.72}, "net_spin_moment_μB_per_formula_unit": 0.91}, "without_it_on_the_same_k_points": {"sizes_of_spin_moments_μB": {"Np": 0.79}, "net_spin_moment_μB_per_formula_unit": 1.0}, "list_of_orders": [{"order": "spins opposed in all of the Np–Np pairs at 4.18 Å, all at 5.11 Å and all at 8.82 Å", "energy_meV_per_magnetic_atom": -0.5}, {"order": "spins opposed in all of the Np–Np pairs at 4.18 Å, all at 5.11 Å and none at 8.82 Å", "energy_meV_per_magnetic_atom": -0.5}, {"order": "spins opposed in all of the Np–Np pairs at 4.18 Å, all at 5.11 Å and half at 8.82 Å", "energy_meV_per_magnetic_atom": -0.5}, {"order": "spins opposed in none of the Np–Np pairs at 4.18 Å, none at 5.11 Å and half at 8.82 Å", "energy_meV_per_magnetic_atom": -0.4}, {"order": "parallel spins", "energy_meV_per_magnetic_atom": 0}]}, "structure": {"cell": {"a": 4.183, "b": 16.757, "c": 5.51, "beta": 118.15}, "sites": [["Np", "2a", 0, 0, 0], ["I", "4e", 0.3971, 0.1632, 0.7288], ["O", "4e", 0.1629, 0.6321, 0.7388], ["O", "4e", 0.185, 0.052, 0.3153], ["O", "4e", 0.422, 0.0651, 0.8972], ["O", "4e", 0.4336, 0.7225, 0.4631]], "relaxed_in": "r²SCAN+rVV10", "starting_structure": "a guess, made by putting other elements into another crystal's structure, and relaxing or resizing it with learned potentials"}, "ground_state": {"method": "r²SCAN+rVV10", "program": "dft", "energy_above_hull_meV_per_atom": 0}, "notes_on_the_results": {"notes": ["By their coarse meshes of k-points, the list's energies can be several meV off.", "The lowest orders that were compared lie within 1 meV per magnetic atom of each other, so in this method the crystal would order only below about 10 K, if at all, unless other pairs of spins couple more strongly.", "The magnetic order is undecided, since the lowest states are too close to rank with confidence. One of them has opposed spins and no net moment, and the values are for another.", "No state is clearly lower than this one, of those found from 14 collinear starts. The list's distances and energies, per Np, are from rougher runs with fewer k-points, on the structure relaxed from parallel spins. With the full k-points, and relaxed only where that promised a gain, the best other state lies 0.5 meV per Np lower. That is so slight that parallel spins are shown by convention. The gap depends on the order: in r²SCAN+rVV10 and on the same k-points, another state, with opposed spins and no net moment, has a gap that is 0.06 eV wider. The list leaves out further states, from −0.3 up."]}}